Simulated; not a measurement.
{"what": "The passage of one Ti atom through monolayer 1H-NbS₂ with two S vacancies, one in each face and as close as they can be.", "series": ["Metals through monolayer 1H-NbS₂ with two S vacancies, one in each face and as close as they can be (the metal changes)", "Ti through openings in monolayer 1H-NbS₂ (the opening changes)", "Ti through sheets with two chalcogen vacancies, one in each face and as close as they can be (the sheet changes)"], "method": "Plane-wave PAW DFT in our DFT code, with a smooth cutoff about 360 eV, Gaussian smearing of 0.1 eV, a dipole correction and a search for lower electronic states at each minimum and top. Structures, and every value that names no other method, are from rev-vdW-DF2 on a shifted 2×2 k-mesh, at its own lattice constant. The values of r²SCAN+rVV10, RPBE are single points at those structures, and not their own minima or saddles. RPBE has no dispersion. In our tests r²SCAN+rVV10 made cells of this sheet magnetic with no guest, which is probably false and makes that method's values noisy. Each value under energies includes the change that rev-vdW-DF2 gave on a shifted 4×4 k-mesh. The periodic cell is neutral, with one guest, and the sheet free-standing, with no substrate, metal film or field. Energies are static, with no zero-point or thermal terms, and with collinear spin and no spin–orbit coupling.", "search": "The learned potential PET-MAD-S 1.6 proposed the structures: it dropped the atom on up to ten spots of each face (or of one, where they're alike) and put it at 16 random places in the sheet, all within 2.5 Å of the defect's middle, and relaxed 14 ways through, of which 1 had its minima relaxed in DFT. The minima and tops given here were then relaxed in rev-vdW-DF2, with every atom free and the cell fixed, the tops by a climbing elastic band. The atom was also dropped into the widest channel in rev-vdW-DF2 itself. The path is the lowest over all those hops, which may be joined through copies by symmetry. Hops that looked far lower than the highest weren't climbed. No path was tried on which the atom stays behind in place of one of the sheet's, so a lower route may exist.", "lab_check": "The barriers are unchecked, as we found no measured one for a metal's passage through a known opening. Against related measurements, mostly on supported sheets or bulk crystals, r²SCAN+rVV10 missed two of our marks. Taking a top under the free atom's energy plus 0.3 eV as passable, it gave 4 of 5 reported outcomes (3 of them inferred with DFT's help), but not the only one that was blocked, Au at bilayer silica. For K on graphene it gave a binding 46% (0.46 eV) stronger, and a height just over 7% lower, than those on graphite, against marks of 25% and 7%. It met our marks on 6 bond lengths in graphene's holes (1.2% off on average; 4 are EXAFS fits of N-doped carbon powders) and on adatoms' sites and magnetism (5 of 6 right, but not Co's site).", "known_errors": "The search can miss a lower path or minimum. A second one, with other random starts and twice the effort, moved 5 of 58 random cases' barriers by over 0.1 eV: one down by 0.4 eV (53%), and four up by 8 to 14%. Another learned potential led DFT to a barrier over 0.1 eV lower in 2 of 27 (by 4 to 5%), and to such a deeper minimum in 1 of 28 (by 7% of its binding). Cells about twice as large moved 10 barriers by 0.05 eV on average (1.5% of their mean, but 45% of the smallest), and their binding energies by up to 7%, though the cases that depend most on the k-mesh weren't among them. In 4 cases VASP, on the same structures, differed by up to 0.02 eV in the barrier (at most 8%) and up to 0.13 eV in the binding energy (29% of that one).", "definitions": "A minimum counts if the guest has pulled none of the sheet's atoms from its place and lies within 3.3 Å of the defect's axis, or else only where no other was found. A landing is the lowest such one that an atom dropped from that side relaxed into, which can lie within the sheet, or at which the proposed paths stopped at over 2.1 Å from the middle on that side, if the way from there has the same top. A barrier is the path's top over that landing, so it leaves out the energy to get away again afterwards. The binding energy is the free atom's and the empty sheet's, less that of the deepest minimum that counts, which needn't lie on the path. A height is over the sheet's middle plane, as that lies about the atom. The solid metal is hcp Ti.", "empty_sheet": {"cell": "Nb16S30", "unstrained_lattice_constant_A": 3.332, "faces_are_alike": true, "widest_straight_channel_radius_to_the_nuclei_A": 1.89, "cell_moment_muB": {"rev-vdW-DF2": 0.0, "r²SCAN+rVV10": 1.86, "RPBE": 0.6}, "work_function_of_the_upper_face_eV": 6.1, "about": "This is the lowest form that was found from starts near the plain cut. One whose atoms have hopped to other sites could be lower.", "largest_move_as_the_opening_relaxed_A": 0.08}, "free_atom_moment_muB": {"rev-vdW-DF2": 3.47, "r²SCAN+rVV10": 4.0, "RPBE": 3.67}, "outcome": "A trap lies on the path, out of which the atom has to climb about 2.0 eV in rev-vdW-DF2, more than the barrier from above.", "energies": {"barrier_from_above_eV": {"rev-vdW-DF2": 1.79, "r²SCAN+rVV10": 1.85, "RPBE": 1.67}, "binding_energy_eV": {"rev-vdW-DF2": 6.25, "r²SCAN+rVV10": 5.75, "RPBE": 5.55}, "top_over_the_free_atom_eV": {"rev-vdW-DF2": -4.47, "r²SCAN+rVV10": -3.89, "RPBE": -3.88}, "deepest_minimum_over_the_solid_metal_eV": {"rev-vdW-DF2": -0.87}, "top_over_the_solid_metal_eV": {"rev-vdW-DF2": 0.92}, "deepest_minimum_over_an_adatom_on_the_perfect_sheet_eV": {"rev-vdW-DF2": 0.8, "r²SCAN+rVV10": 0.41, "RPBE": 0.71}, "top_over_an_adatom_on_the_perfect_sheet_eV": {"rev-vdW-DF2": 2.58, "r²SCAN+rVV10": 2.26, "RPBE": 2.38}}, "agreement": {"barrier_from_above": "The 3 functionals span 0.18 eV (10% of rev-vdW-DF2's value), and agree on the sign.", "binding_energy": "The 3 functionals span 0.70 eV (11% of rev-vdW-DF2's value), and agree on the sign.", "top_over_the_free_atom": "The 3 functionals span 0.59 eV (13% of rev-vdW-DF2's value), and agree on the sign."}, "landing_from_above": {"height_A": 2.05, "nearest_neighbours_A": {"S": [2.3, 2.31], "Nb": [2.69, 2.71, 3.2]}, "guest_hirshfeld_moment_muB": 0.0, "guest_bader_charge_e": 1.02, "largest_move_of_a_sheet_atom_A": 0.1, "cell_moment_muB": {"rev-vdW-DF2": 0.0, "r²SCAN+rVV10": 1.7, "RPBE": 1.09}, "work_function_of_the_upper_face_eV": 5.51}, "top_of_the_path": {"height_A": -1.38, "nearest_neighbours_A": {"S": [2.31, 2.32], "Nb": [2.77, 3.04, 3.21, 3.41]}, "guest_hirshfeld_moment_muB": 0.38, "guest_bader_charge_e": 1.05, "sheet_bonds_opened": ["Nb–S from 2.43 to 3.63 Å", "Nb–S from 2.53 to 4.21 Å"], "sheet_bonds_made": ["Nb–S from 4.16 to 2.56 Å"], "largest_move_of_a_sheet_atom_A": 1.56, "cell_moment_muB": {"rev-vdW-DF2": 0.55, "r²SCAN+rVV10": 0.17, "RPBE": 0.64}, "work_function_of_the_upper_face_eV": 5.91, "energy_of_bending_the_sheet_alone_eV": 2.43}, "lower_minimum_with_an_atom_of_the_sheet_out_of_its_place": {"under_the_deepest_that_counts_eV": 0.24, "height_A": -0.83, "from_the_axis_A": 1.97, "nearest_neighbours_A": {"S": [2.25, 2.41, 2.45, 2.52], "Nb": [2.71, 2.93, 3.19, 3.24]}, "sheet_bonds_opened": ["Nb–S from 2.43 to 4.18 Å", "Nb–S from 2.53 to 5.05 Å", "Nb–S from 2.49 to 3.42 Å"], "sheet_bonds_made": ["Nb–S from 4.16 to 2.51 Å", "Nb–S from 5.22 to 2.51 Å", "Nb–S from 4.10 to 2.41 Å"]}, "path": {"about": "From above to below, in rev-vdW-DF2, without the finer mesh. Energies count from the landing from above, and the images' include the smearing's entropy.", "steps": [{"minimum_eV": 0.0, "height_A": 2.05, "nearest_neighbours_A": {"S": [2.3, 2.31], "Nb": [2.69, 2.71, 3.2]}}, {"hop": "not climbed, as it looked far lower than the highest"}, {"minimum_eV": 0.21, "height_A": 2.03, "nearest_neighbours_A": {"S": [2.33, 2.35, 2.38], "Nb": [2.57, 2.78, 3.31]}}, {"hop": "climbed", "top_eV": 1.21, "images_height_A": [2.03, 1.93, 1.77, 1.76, 1.59, 1.28, 1.38], "images_eV": [0.24, 0.48, 0.83, 0.91, 1.23, 0.85, 0.65], "images_cell_moment_muB": [0, 0, 0, 0, 0, 0, 0]}, {"minimum_eV": 0.61, "height_A": 1.38, "nearest_neighbours_A": {"S": [2.37, 2.37, 2.38, 2.47], "Nb": [2.74, 2.83, 3.11]}}, {"hop": "climbed", "top_eV": 1.39, "images_height_A": [1.38, 1.12, 0.52, 0.21, 0.02, -0.3, -0.61, -0.73, -0.83], "images_eV": [0.65, 0.87, 1.35, 1.22, 1.42, 0.88, 0.23, 0.01, -0.21], "images_cell_moment_muB": [0, 0, 0, 0, 0, 0, 0, 0, 0], "its_dips_relaxed": [{"minimum_eV": 1.19, "height_A": 0.21, "nearest_neighbours_A": {"S": [2.36, 2.39, 2.51, 2.52, 2.64], "Nb": [2.69, 2.72, 2.8, 3.42]}}]}, {"minimum_eV": -0.24, "height_A": -0.83, "nearest_neighbours_A": {"S": [2.25, 2.41, 2.45, 2.52], "Nb": [2.71, 2.93, 3.19, 3.24]}}, {"hop": "climbed", "top_eV": 1.06, "images_height_A": [-0.83, -0.73, -0.63, -0.56, -0.78, -0.9], "images_eV": [-0.21, -0.06, 0.13, 0.45, 1.1, 0.84], "images_cell_moment_muB": [0, 0, 0, 0, 0, 0]}, {"minimum_eV": 0.82, "height_A": -0.9, "nearest_neighbours_A": {"S": [2.26, 2.35, 2.43], "Nb": [2.9, 3.07, 3.1, 3.44]}}, {"hop": "climbed", "top_eV": 1.79, "images_height_A": [-0.9, -1.02, -1.38, -1.65, -1.72, -1.92, -2.05], "images_eV": [0.84, 1.11, 1.81, 1.46, 0.65, 0.25, 0.01], "images_cell_moment_muB": [0, 0, 0, 0, 0, 0, 0]}, {"minimum_eV": 0.0, "height_A": -2.05, "nearest_neighbours_A": {"S": [2.3, 2.31], "Nb": [2.69, 2.71, 3.2]}}], "crosses_this_far_from_the_axis_A": 1.5}, "structures": {"about": "Cartesian positions in Å, from rev-vdW-DF2, of the guest and of 24 of the sheet's atoms about its way.", "cell": [[13.329, 0.0, 0.0], [-6.664, 11.543, 0.0], [0.0, 0.0, 17.0]], "empty": ["Nb -1.64 0.95 0.00", "Nb -3.34 3.89 0.00", "S -1.66 2.81 1.55", "S -1.66 2.81 -1.55", "Nb 0.00 -1.89 0.00", "S 1.60 -2.84 1.55", "S 1.60 -2.84 -1.55", "Nb 1.64 0.94 0.00", "S 3.26 0.03 1.55", "S 3.26 0.03 -1.55", "Nb -0.01 3.82 0.00", "S 1.65 2.81 1.55", "S 1.65 2.81 -1.55", "Nb 3.32 -1.92 0.00", "Nb 3.34 3.89 0.00", "Nb -5.04 0.94 0.00", "S -3.26 0.03 1.55", "S -3.26 0.03 -1.55", "S -4.98 2.88 1.55", "S -4.98 2.88 -1.55", "Nb -1.69 -4.84 0.00", "Nb -3.31 -1.91 0.00", "S -1.61 -2.84 1.55", "S -1.61 -2.84 -1.55"], "landing_from_above": ["Ti -1.16 -0.66 2.05", "Nb -1.60 0.93 -0.09", "Nb -3.31 3.83 0.01", "S -1.59 2.77 1.56", "S -1.66 2.86 -1.59", "Nb 0.01 -1.84 -0.08", "S 1.60 -2.76 1.56", "S 1.64 -2.87 -1.59", "Nb 1.61 0.93 -0.05", "S 3.24 0.02 1.53", "S 3.28 0.03 -1.58", "Nb 0.02 3.80 -0.01", "S 1.64 2.79 1.53", "S 1.66 2.82 -1.58", "Nb 3.30 -1.90 -0.01", "Nb 3.34 3.87 0.00", "Nb -5.04 0.97 -0.01", "S -3.30 0.07 1.61", "S -3.29 0.00 -1.55", "S -4.99 2.89 1.56", "S -4.99 2.89 -1.54", "Nb -1.69 -4.84 0.00", "Nb -3.32 -1.92 0.04", "S -1.59 -2.88 1.63", "S -1.64 -2.85 -1.55"], "top_of_the_path": ["Ti -1.24 0.54 -1.12", "Nb -2.28 1.88 1.07", "Nb -3.62 4.03 -0.59", "S -0.99 2.99 2.53", "S -1.64 2.82 -1.18", "Nb 0.08 -1.94 0.04", "S 1.66 -2.94 1.55", "S 1.61 -2.77 -1.61", "Nb 1.68 0.83 0.18", "S 3.39 -0.03 1.62", "S 3.18 0.03 -1.51", "Nb 0.07 3.78 0.35", "S 1.88 2.79 1.69", "S 1.51 2.72 -1.39", "Nb 3.33 -1.93 0.00", "Nb 3.35 3.83 0.01", "Nb -5.08 0.85 -0.19", "S -3.48 -0.11 1.55", "S -3.36 -0.11 -1.77", "S -4.65 2.81 1.33", "S -5.13 2.76 -1.89", "Nb -1.68 -4.82 -0.07", "Nb -3.33 -1.96 -0.09", "S -1.64 -2.84 1.50", "S -1.56 -2.77 -1.61"]}, "run_times": ["relaxation with rev-vdW-DF2 in our DFT code (3 atoms): 11 s on 8 vCPUs (AMD EPYC).", "starting structures, relaxed by the learned potential PET-MAD-S 1.6 (46 atoms): 42 s on 4 vCPUs (AMD EPYC).", "rev-vdW-DF2 relaxations in our DFT code, with searches for lower electronic states, 23 runs (46 to 47 atoms): 75 to 282 s each on 16 vCPUs (AMD EPYC, Intel Xeon).", "a search for resting places and paths, by the learned potential PET-MAD-S 1.6 (47 atoms): 644 s on 8 vCPUs (Intel Xeon).", "rev-vdW-DF2 climbing elastic band in our DFT code, with a search for lower electronic states at its top, 4 runs (47 atoms): 256 to 374 s each on 16 vCPUs (AMD EPYC).", "single points in our DFT code, with searches for lower electronic states, by rev-vdW-DF2, r²SCAN+rVV10, RPBE, 4 runs (1 to 47 atoms): 110 to 1,404 s each on 16 vCPUs (AMD EPYC, Intel Xeon).", "single points in our DFT code, with searches for lower electronic states, by rev-vdW-DF2 (46 atoms): 80 s on 16 vCPUs (AMD EPYC).", "rev-vdW-DF2 single points of the free atom in our DFT code, from 2 starts of its spin, with searches for lower electronic states (1 atoms): 129 s on 8 vCPUs (Intel Xeon).", "r²SCAN+rVV10 single points of the free atom in our DFT code, from 2 starts of its spin, with searches for lower electronic states (1 atoms): 223 s on 8 vCPUs (Intel Xeon).", "RPBE single points of the free atom in our DFT code, from 2 starts of its spin, with searches for lower electronic states (1 atoms): 143 s on 8 vCPUs (Intel Xeon).", "rev-vdW-DF2 relaxation of the solid metal in our DFT code (2 atoms): 12 s on 8 vCPUs (AMD EPYC)."]}